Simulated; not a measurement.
{"formula": "Cu3GaS4", "space_group": "I-42m", "property": "relaxed structure and formation energy", "method": {"name": "r²SCAN", "program": "dft", "known_error": "On compounds other than oxides and halides in our tests, it missed measured formation enthalpies by 0.06 eV per atom and volumes by 1.6% on average. Its competing phases and elements may have used any of our builds. Put on one zero, their energies agreed within 0.13 meV per atom in nine of ten, but about one magnetic run in fifty ended in another state."}, "notes": ["A learned potential took the relaxation's first steps, and DFT finished it. No distortion of lower symmetry was looked for, except any that an order of spins or orbitals brings, so the crystal may be unstable against one.", "The hull is built from a list of measured and predicted phases of these elements, in the same method. Most of those were relaxed by a learned potential and then loosely by DFT, which in a few left the potential's cell as it was.", "In our tests the cohesive energies of 22 transition metals missed by 0.4 eV per atom on average, and a compound carries its elements' errors in proportion.", "The states at the Fermi level are averaged over about 0.1 eV.", "A label such as Cu1 counts that element's sites, in the structure's order.", "The formation energy is relative to fcc Cu, α-Ga and orthorhombic S₈.", "Our list of phases has no other structure of this formula, so none was compared."], "structure": {"cell": {"a": 5.212, "c": 10.568}, "sites": [["Cu", "2a", 0, 0, 0], ["Cu", "4d", 0, 0.5, 0.25], ["Ga", "2b", 0, 0, 0.5], ["S", "8i", 0.2475, 0.2475, 0.1262]], "relaxed_in": "r²SCAN", "before_relaxation": {"source": "a calculated one from the Alexandria database", "space_group": "I-42m", "cell": {"a": 5.263, "c": 10.645}, "sites": [["Cu", "2a", 0, 0, 0], ["Cu", "4d", 0, 0.5, 0.25], ["Ga", "2b", 0, 0, 0.5], ["S", "8i", 0.2471, 0.2471, 0.1263]]}}, "values": {"formation_energy_eV_per_atom": -0.512, "energy_above_hull_meV_per_atom": 0, "cohesive_energy_eV_per_atom": 3.8, "band_gap_eV": 0.0, "states_at_fermi_level_per_eV_per_atom": 0.73, "unenhanced_sommerfeld_coefficient_mJ_per_K2_per_mol_of_atoms": 1.73, "density_g_per_cm3": 4.5, "volume_Å3_per_atom": 17.94, "magnetic_order": "none", "dimensions_of_bonding": 3, "is_polar": false, "nearest_neighbours_Å": {"Cu–S": 2.26, "Ga–S": 2.29}, "neighbours": {"Cu1": "4 S at 2.26 Å [CuS₄ tetrahedron]", "Cu2": "4 S at 2.26 Å [CuS₄ tetrahedron]", "Ga": "4 S at 2.29 Å [GaS₄ tetrahedron]", "S": "3 Cu at 2.26 Å and 1 Ga at 2.29 Å"}, "shortest_distances_of_other_pairs_Å": {"Cu–Cu": 3.69, "Cu–Ga": 3.69}, "lowest_mixture_of_other_formulas": [{"formula": "Cu2GaS3", "space_group": "Cc", "share_of_atoms": 0.75, "formation_energy_eV_per_atom": -0.585, "structure_is_from": "Alexandria"}, {"formula": "CuS", "space_group": "R-3m", "share_of_atoms": 0.25, "formation_energy_eV_per_atom": -0.293, "structure_is_from": "our own calculations"}], "energy_above_that_mixture_meV_per_atom": 0}, "notes_on_the_results": {"notes": ["Through its 4 S, each Cu shares corners with 8 Cu (Cu–S–Cu 109 to 110°) and 4 Ga. Through its 4 S, Ga shares corners with 12 Cu.", "The CuS in the mixture lies 8 meV per atom below a measured form, which is in space group P6_3/mmc (COD 9009723).", "The relaxed crystal is itself among the listed phases, one from Alexandria.", "No lower state came from starting with parallel or opposed spins."]}, "run_times": {"relaxation_and_ground_state": ["The learned potential PET-MAD, first guess at the structure, which DFT may not use (8 atoms): 8 s on 4 vCPUs (AMD EPYC).", "r²SCAN single point, 12 runs: from 7 s (8 atoms, 245 k-points, light settings) to 43 s (8 atoms, 245 k-points, spin-polarised, light settings) on 4 vCPUs, summing to 4.0 min.", "r²SCAN relaxation, 2 runs (8 atoms, 4 steps): 19 s (245 k-points) and 80 s (600 k-points) on 4 vCPUs.", "r²SCAN single point with band energies (8 atoms, 400 k-points, bands at 153 k-points): 18 s on 4 vCPUs (AMD EPYC 9R45).", "Together these used 24 vCPU-minutes."]}}